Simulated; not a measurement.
{"formula": "Sr3V2O6", "space_group": "P-1", "property": "magnetic ground state among collinear orders", "method": {"name": "r²SCAN+U (U = 1 eV on V)", "program": "dft", "known_error": "On oxides and halides with a U in our tests, it told rightly whether a magnet has a net moment or is an antiferromagnet in 158 of 184, missed measured ordered moments by 0.3 μB on average, and gave an order to 10 of 11 that really have none. Its competing phases and elements may have used one too. Put on one zero, their energies agreed within 0.13 meV per atom in nine of ten, but about one magnetic run in fifty ended in another state."}, "notes": ["The moments are spins alone, and a site's is that within a sphere whose radius is about 0.4 of its atom's shortest bond.", "A label such as V3 counts that element's sites, in the structure's order.", "In our tests on oxides, the gap in r²SCAN with a U missed measured ones by 0.5 eV on average, and was about as often too wide as too narrow.", "With a U, an order of the d orbitals can distort a crystal far more than it really does."], "caution": "Some of these results are doubtful; see the notes after them.", "structure": {"cell": {"a": 6.612, "b": 6.648, "c": 6.663, "alpha": 93.15, "beta": 93.22, "gamma": 93.22}, "sites": [["Sr", "2i", 0.117, 0.7449, 0.3833], ["Sr", "2i", 0.2485, 0.6149, 0.8854], ["Sr", "2i", 0.3819, 0.1181, 0.7536], ["V", "1a", 0, 0, 0], ["V", "1h", 0.5, 0.5, 0.5], ["V", "2i", 0.2519, 0.2447, 0.2533], ["O", "2i", 0.0227, 0.8972, 0.7106], ["O", "2i", 0.0973, 0.2864, 0.9686], ["O", "2i", 0.2128, 0.4044, 0.5339], ["O", "2i", 0.2886, 0.9688, 0.0971], ["O", "2i", 0.4005, 0.528, 0.2132], ["O", "2i", 0.4769, 0.7904, 0.6019]], "relaxed_in": "r²SCAN+U (U = 1 eV on V)", "starting_structure": "a guess, made by putting other elements into another crystal's structure, and relaxing or resizing it with learned potentials"}, "values": {"magnetic_order": "antiferromagnetic", "kind_of_order_is_decided_in_this_method": true, "net_moment_μB_per_formula_unit": 0.0, "site_moments_μB": {"V3": [1.51, -1.51], "V1": [1.49, -1.49], "V2": [1.49, -1.49]}, "list_of_orders": [{"order": "the ground state's order (spins opposed in none of the V–V pairs at 2.71 Å, none at 5.42 Å, half at 5.61 Å, all at 5.63 Å and all at 5.65 Å)", "energy_meV_per_magnetic_atom": -2.6}, {"order": "spins opposed in none of the V–V pairs at 2.71 Å, none at 5.42 Å, all at 5.61 Å, none at 5.63 Å and none at 5.65 Å", "energy_meV_per_magnetic_atom": -2.5}, {"order": "parallel spins", "energy_meV_per_magnetic_atom": 0}, {"order": "spins opposed in 1/4 of the V–V pairs at 2.71 Å, half at 5.42 Å, 3/4 at 5.61 Å, half at 5.63 Å and all at 5.65 Å", "energy_meV_per_magnetic_atom": 5.4}, {"order": "spins opposed in all of the V–V pairs at 2.71 Å, none at 5.42 Å, all at 5.61 Å, all at 5.63 Å and all at 5.65 Å", "energy_meV_per_magnetic_atom": 41}]}, "ground_state": {"method": "r²SCAN+U", "program": "dft", "energy_above_hull_meV_per_atom": 0}, "notes_on_the_results": {"notes": ["By their coarse meshes of k-points, the list's energies can be several meV off.", "The crystal's structure is within 0.1 Å of space group C2/c.", "The crystal's relaxation began in space group R-3c with 22 atoms in the primitive cell, and didn't keep that symmetry.", "The lowest calculated mixture of competing phases rests on the fitted energy of V, with which that metal's compounds are usually off by 0.1 eV for each of its atoms, and seldom by over 0.3. Alloys and other metal-rich compounds of V are left out in r²SCAN+U, and one of them might lower the mixture.", "Spins are parallel out to 5.42 Å, and opposed in all of the V2–V3 pairs at 5.60 Å and in all of the V1–V3 pairs at 5.61 Å. The spins form alternating (1 −1 0) layers, 4.8 Å apart.", "This is the lowest state found from 14 collinear starts. The list's distances and energies, per V, are from rougher runs with fewer k-points, on the structure relaxed from parallel spins. With the two compared states relaxed and with the full k-points, this state lies 6.7 meV per V below parallel spins. The list leaves out further states, from +13.2 up.", "The electrons with a U may settle in several states, and this is the lowest that a search found in this cell. The orbitals with a U have less symmetry than the starting structure, and the atoms were free to follow. A run that starts from free atoms' orbitals, with high parallel spins, ends instead in a metal. Before DFT's relaxation, which may have begun from a structure that a learned potential had relaxed, that lies 29 meV per atom above the lowest state that a search of the orbitals finds."]}}